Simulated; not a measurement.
{"formula": "MnNbVSe4", "space_group": "Cm", "property": "lattice thermal conductivity", "of": {"temperature_K": 300}, "method": {"name": "harmonic phonons by finite displacements in r²SCAN", "program": "Our DFT code for the forces and phonopy 4.13 for the interpolation, with our own scripts for the force constants and sums", "known_error": "In our tests of r²SCAN, 11 of 136 crystals with a measured structure had an imaginary mode, and in 7 crystals whose lowest mode was at 20i to 73i cm⁻¹, VASP's lay within 9 cm⁻¹ of it."}, "notes": ["Its magnetic state has less symmetry than its space group, as has any distortion that comes with it, which can split modes, and where it makes two kinds of one named point, the softer is listed.", "The electrons are smeared by 0.15 eV, which weakens any anomaly that comes from the Fermi surface.", "The k-points can move a metal's low modes far: in our tests a denser mesh raised one by half in one metal, and made a large imaginary one real in another.", "Wavevectors q are in the reciprocal axes of the conventional cell.", "The remaining notes are on the crystal's structure and ground state.", "r²SCAN can give a metal moments that are too large, or that the real one lacks, and can choose the wrong order."], "caution": "Some of these results are doubtful; see the notes after them.", "values": {"conductivity_W_per_m_K": null}, "structure": {"cell": {"a": 13.797, "b": 3.603, "c": 6.369, "beta": 115.56}, "sites": [["Mn", "2a", 0, 0, 0], ["Nb", "2a", 0.2528, 0, 0.2898], ["V", "2a", 0.7463, 0, 0.698], ["Se", "2a", 0.115, 0, 0.4513], ["Se", "2a", 0.3617, 0, 0.0097], ["Se", "2a", 0.6379, 0, 0.9614], ["Se", "2a", 0.8871, 0, 0.5385]], "relaxed_in": "r²SCAN", "starting_structure": "a calculated one from the Open Quantum Materials Database"}, "ground_state": {"method": "r²SCAN", "program": "our DFT code", "energy_above_hull_meV_per_atom": 73, "magnetic_order": "antiferromagnetic"}, "notes_on_the_results": {"notes": ["No conductivity was calculated, since the Boltzmann equation needs every phonon to be real.", "The imaginary modes weren't calculated again with more k-points, although too few can make one where the bands are steep.", "There are imaginary modes at 4 of the 8 wavevectors that were calculated. The lowest calculated mode is 88i cm⁻¹ at q = (1/2, 1/2, 0). It has 71% of its kinetic energy on Nb and 24% on Se. Nb moves furthest. So in r²SCAN the crystal would distort at 0 K, but that functional can invent such a mode in a magnetic metal. In our test it gave a stable ferromagnet (hcp Co) a mode of about 250i cm⁻¹ in two codes, where PBEsol has a real one at 266 cm⁻¹.", "The remaining notes are on the crystal's structure and ground state.", "In its magnetic order, a distortion strains the crystal by up to 0.3% and shifts atoms by up to 0.02 Å, which is averaged out in the structure that is given.", "The ground state's bands, in r²SCAN, touch or overlap only slightly, and that functional can close a real gap."]}, "run_times": {"this_property": ["Our DFT code, r²SCAN single point, 190 runs (spin-polarised): from 69 s (14 atoms, 384 k-points) to 5.1 min (28 atoms, 192 k-points) on 16 vCPUs (AMD EPYC), summing to 8.4 h.", "phonopy, phonon spectrum and thermal properties from given force constants (7 atoms): 2 s on 4 vCPUs (Intel Xeon).", "phonopy, phonon density of states from given force constants (7 atoms): 2 s on 4 vCPUs (Intel Xeon).", "Together these used 135 vCPU-hours."]}}